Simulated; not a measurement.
{"formula": "Pd17In4Se4", "space_group": "I4/m", "property": "Bader charges", "method": {"name": "r²SCAN, with Bader's analysis of the density", "program": "our DFT code", "known_error": "In our tests on over 100 crystals, our DFT code's and VASP's mean charges of an element differed by 0.01 e in the median, and by about 0.3 e at most, in perchlorates, where our DFT code's match a calculation with all the electrons."}, "notes": ["Sites are numbered by element in the order of the structure's list, and are given only where an element's atoms differ by 0.05 e or more.", "A Bader charge is not an oxidation state: in a salt it's usually smaller, and in an alloy it also counts how the atoms share the space.", "Our own script averages the atoms' charges, and gives any maximum of the density on a bond between two like atoms of a non-metal or metalloid to those atoms.", "Electrons between the atoms, as in an electride, count as an atom's unless the density has a maximum there."], "values": {"mean_charges_e": {"Pd": -0.16, "In": 0.84, "Se": -0.16}, "charges_of_unlike_sites_e": {"Pd1": -0.29, "Pd2": -0.09, "Pd3": -0.05, "Pd4": -0.19, "Pd5": -0.27}, "mean_basin_volumes_Å3": {"Pd": 16.3, "In": 14.9, "Se": 20.6}}, "structure": {"cell": {"a": 14.503, "c": 3.989}, "sites": [["Pd", "2a", 0, 0, 0], ["Pd", "8h", 0.047, 0.2695, 0], ["Pd", "8h", 0.1974, 0.4108, 0], ["Pd", "8h", 0.2524, 0.6857, 0], ["Pd", "8h", 0.3644, 0.5212, 0], ["In", "8h", 0.1137, 0.838, 0], ["Se", "8h", 0.1261, 0.5749, 0]], "relaxed_in": "r²SCAN", "starting_structure": "a calculated one from the Materials Project"}, "ground_state": {"method": "r²SCAN", "program": "our DFT code", "energy_above_hull_meV_per_atom": 21, "magnetic_order": "none"}, "run_times": {"this_property": ["Our DFT code, r²SCAN single point with Bader charges (25 atoms, 324 k-points): 44 s on 16 vCPUs (AMD EPYC)."]}}